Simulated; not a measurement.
{"formula": "Al2Sn(BO3)2F2", "space_group": "I4_1/amd", "property": "point defect", "of": {"defect": "Al vacancy"}, "method": {"name": "r²SCAN supercell at one k-point, searched from several starting structures in PBEsol, corrected for its size, and set against HSE06's band edges", "program": "VASP 6.6.1, with our DFT code for the band edges and the permittivity, and pydefect 0.10.1 for the correction"}, "notes": ["Charges from +1 to −3 were calculated, in a supercell of 52 atoms whose images lie 9.8 Å apart. There, at one mean-value k-point, away from Γ, VASP relaxed 35 defect structures with PBEsol, and then, with r²SCAN, the best at each charge that the defect held. A relaxation stops, often at its first step in the second functional, once it is predicted to gain under 4 meV more in the first or 8 meV in the second, and that gain is counted. One that runs out of steps may have up to 50 meV left. The size correction (after Kumagai and Oba) uses a static permittivity of 4.4 to 6.1 by axis.", "The band edges are HSE06's, by our DFT code, 5.3 eV apart. Aligned by the mean electrostatic potential, HSE06's valence-band top lies 0.44 eV below r²SCAN's, and its conduction-band bottom 0.20 eV above r²SCAN's, whose gap is 4.68 eV with the supercell's settings. These values leave out spin–orbit coupling, which narrows the ground state's gap by 0.02 eV. Unless it is said below, a deep level stays put while those edges move, so its depth changes by that edge's shift.", "Only the nearest neighbours are listed, so longer bonds may be left out.", "The remaining notes are on the crystal's structure and ground state.", "The gap in r²SCAN is typically 20 to 30% too narrow, by our tests."], "caution": "Some of these results are doubtful; see the notes after them.", "values": {"stable_charges": null, "transition_levels": null, "formation_energy_with_fermi_level_at_valence_band_top_eV": null, "formation_energy_with_fermi_level_in_mid_gap_eV": null}, "structure": {"origin_choice": 2, "cell": {"a": 11.868, "c": 10.301}, "sites": [["Al", "16f", 0.1229, 0, 0], ["Sn", "8e", 0, 0.25, 0.1565], ["B", "16h", 0, 0.0851, 0.7761], ["O", "16h", 0, 0.0138, 0.8801], ["O", "32i", 0.0957, 0.1276, 0.72], ["F", "16g", 0.2294, 0.4794, 0.875]], "relaxed_in": "r²SCAN", "starting_structure": "a measured one from the Crystallography Open Database"}, "ground_state": {"method": "r²SCAN", "program": "our DFT code", "energy_above_hull_meV_per_atom": 0, "magnetic_order": "none"}, "notes_on_the_results": {"notes": ["The defect's levels aren't settled, since at a charge of −1 the whole cell rearranged. Started from the same rearrangement, the perfect supercell gains nothing that matters in PBEsol, so the rearrangement is the defect's own, and reaches too far for this cell.", "The study goes on without counting those runs of the defect, so none of the numbers below is settled. As the Fermi level rises through the gap, the defect's charge goes from +1 to −2, then −3. (+1/−2) isn't settled: at a charge of 0, a further hole may well be held like the one before it, but this method can't show by how much. The charge of +1 may not be stable at all, since the state at a charge of −1 may lie lower. (−2/−3) lies 3.15 eV above the valence-band top and 2.18 eV below the conduction-band bottom: its hole traps itself on a pair of O that were 2.34 Å apart. That comes from the closed shell's own orbital, counted from the band edge, which avoids the self-interaction that spreads such a carrier. This level moves with that edge, so HSE06's shift is no part of its depth.", "At a charge of −3, its 2 nearest F (at first 1.82 Å away) move about 0.2 Å outwards, and its 4 nearest O (at first 1.86 to 1.92 Å away) move about 0.3 Å outwards. At a charge of +1, one O atom nearby moves 2.1 Å, into the empty site, and then has 2 O at 1.45 Å, while one other O atom moves 1.9 Å towards the site. At a charge of −2 the defect has the trapped hole. It is shared by two O, which close from 2.34 to 2.18 Å and hold 62% and 31% of its orbital.", "Formation energy, not settled: 4.86 eV with the Fermi level in mid-gap (9.19 eV at the valence-band top and −2.66 eV at the conduction-band bottom), under the conditions of growth that favour the defect most, with a chemical potential, counted from the element at 0 K, of −4.71 eV for Al, in equilibrium with solid AlF₃ from the Materials Project, solid SnO₂ from the Materials Project, solid Al₆(BO₃)₅F₃ from the Materials Project and solid B₂O₃ from the Materials Project. Under the conditions that favour it least, it costs 0.53 eV more. Where the energy is below zero, the defect would form until it had moved the Fermi level.", "At a charge of −2 the defect can capture an electron from the conduction-band bottom, which frees 2.18 eV. Its luminescence isn't settled, since its levels aren't, so these numbers are only for information. The atoms then move, by 3.7 amu^½ Å in mass-weighted distance, and give 1.74 eV to phonons, so the emission peaks at 0.45 eV. Of that relaxation, 0.64 eV is the correction for the cell's size, mostly for the ions' polarisation beyond it. The motion and its forces are only those within the cell. By the forces that set off that motion, the phonons' mean energy is 87 meV, and so the Huang–Rhys factor is 20. That makes the band 0.91 eV wide at half its height in the cold, and 0.95 eV at 300 K. The two states' parabolas cross 0.03 eV up, which is the classical barrier to capture without light. Any error in HSE06's gap passes into these energies.", "At a charge of +1 and −1 at least one starting structure didn't settle, or rearranged the whole cell, and is left out. At a charge of −1 or above, the vacancy's holes can bond the anions around it in many ways. So further starting structures brought those anions together, or moved one towards the empty site. The most promising new structures, if any, were also relaxed in r²SCAN, and count where it finds them clearly lower. A still lower one isn't ruled out.", "These further numbers aren't settled. A state at a charge of −1 isn't counted, since the whole cell rearranged. If it is counted, then by r²SCAN's own states, at +1, 0, −1, −2 and −3, without the trapped one, (0/−1) lies 1.50 eV inside the valence band, (−1/−3) lies 2.23 eV above the valence-band top and the metastable (−1/−2) lies 2.42 eV above the valence-band top."], "on_the_method": {"known_error": "This sort of defect wasn't checked systematically, but donors' levels deeper than 0.1 eV were 0.4 eV from measured ones on average, and anion vacancies' 0.6 eV; formation energies were 0.5 eV off for Schottky and Frenkel pairs, nearly all in halides, and a like calculation of neutral oxygen vacancies was 0.8 eV off."}}, "run_times": {"this_property": ["Our DFT code, r²SCAN single point (52 atoms, 3×3×3 k-mesh): 24 s on 4 vCPUs (AMD EPYC).", "Our DFT code, HSE06 single point (52 atoms, 2×2×2 k-mesh): 1.7 min on 16 vCPUs (AMD EPYC).", "Our DFT code, r²SCAN single point with band energies (52 atoms, 3×3×3 k-mesh, bands at 4 k-points): 11 s on 16 vCPUs (AMD EPYC).", "Our DFT code, r²SCAN DFPT Γ-point phonons, permittivity and Born charges with their ground state (52 atoms, 3×3×3 k-mesh, further k-points of its own for the field's response): 2.6 min on 16 vCPUs (AMD EPYC).", "pydefect, finite-size charge corrections, 50 runs: 2 to 4 s each on 4 vCPUs, summing to 2.1 min.", "Its runs, timed or not, include those on the perfect crystal, and any on an element, but not those behind its hull of competing phases."]}}